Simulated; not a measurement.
{"formula": "C26H16CuN4O4", "space_group": "P-1", "property": "relaxed structure and formation energy", "method": {"name": "r²SCAN+rVV10", "program": "dft", "known_error": "On molecular and organic crystals with hydrogen in our tests, none with a Hubbard U, it put 14 formation energies 0.1 eV per atom below their measured enthalpies, and made volumes 5% too small, on average. Its competing phases and elements may have used one too. Put on one zero, their energies agreed within 0.13 meV per atom in nine of ten, but about one magnetic run in fifty ended in another state."}, "notes": ["The hull is built from a list of measured and predicted phases of these elements, in the same method. Most of those were relaxed by a learned potential and then loosely by DFT, which in a few left the potential's cell as it was.", "In our tests the cohesive energies of 22 transition metals missed by 0.4 eV per atom on average, and a compound carries its elements' errors in proportion.", "The formation energy leaves out zero-point energy, which matters with so much hydrogen.", "An organic compound can lie far above the hull and still keep, since its bonds change only over high barriers.", "The groups are judged by their atoms' distances, and leave out bonds to metals.", "A label such as N1 counts that element's sites, in the structure's order.", "The formation energy is relative to N₂ molecules, H₂ molecules, fcc Cu, graphite and O₂ molecules.", "Our list of phases has no other structure of this formula, so none was compared.", "r²SCAN binds monovalent Cu in oxides too weakly against divalent Cu and the metal, by about 0.1 eV for each Cu atom in our test against measurement. So it makes Cu₂O unstable against CuO and Cu, though the real one is stable.", "Without a U, the gap in r²SCAN+rVV10 of a compound with moments on an open d shell can be several times too narrow.", "r²SCAN+rVV10 can choose the wrong magnetic order, or give one to a crystal that really has none."], "caution": "Some of these results are doubtful; see the notes after them.", "structure": {"cell": {"a": 5.064, "b": 9.127, "c": 12.045, "alpha": 106.39, "beta": 85.09, "gamma": 99.7}, "sites": [["N", "2i", 0.1847, 0.5709, 0.2854], ["N", "2i", 0.2006, 0.8229, 0.9953], ["H", "2i", 0.0353, 0.3282, 0.133], ["H", "2i", -0.0555, 0.0766, 0.4485], ["H", "2i", 0.1645, 0.4468, 0.8608], ["H", "2i", 0.1816, 0.5944, 0.5772], ["H", "2i", 0.2112, 0.1933, 0.6259], ["H", "2i", 0.3221, 0.2604, 0.8683], ["H", "2i", 0.4472, 0.7181, 0.752], ["H", "2i", 0.4651, 0.9518, 0.1218], ["Cu", "1a", 0, 0, 0], ["C", "2i", 0.0787, 0.0873, 0.2323], ["C", "2i", 0.1248, 0.6823, 0.9238], ["C", "2i", 0.1375, 0.1472, 0.4449], ["C", "2i", 0.2402, 0.5547, 0.9217], ["C", "2i", 0.2355, 0.1696, 0.3383], ["C", "2i", 0.3137, 0.6263, 0.3657], ["C", "2i", 0.2841, 0.2134, 0.5434], ["C", "2i", 0.3718, 0.6675, 0.5716], ["C", "2i", 0.4001, 0.8378, 0.0662], ["C", "2i", 0.4686, 0.6942, 0.4654], ["C", "2i", 0.4408, 0.5676, 0.998], ["C", "2i", 0.4786, 0.2851, 0.9295], ["C", "2i", 0.4801, 0.2638, 0.3309], ["O", "2i", 0.1242, 0.0072, 0.7622], ["O", "2i", 0.1778, 0.1213, 0.1389]], "relaxed_in": "r²SCAN+rVV10", "before_relaxation": {"source": "a measured one from the Crystallography Open Database", "space_group": "P-1", "cell": {"a": 5.328, "b": 8.974, "c": 12.195, "alpha": 99.73, "beta": 92.5, "gamma": 100.19}, "sites": [["N", "2i", 0.1598, 0.5813, 0.296], ["N", "2i", 0.1939, 0.8213, 0.9964], ["H", "2i", 0.025, 0.313, 0.119], ["H", "2i", 0.055, 0.064, 0.44], ["H", "2i", 0.164, 0.478, 0.875], ["H", "2i", 0.201, 0.621, 0.575], ["H", "2i", 0.288, 0.167, 0.594], ["H", "2i", 0.348, 0.283, 0.879], ["H", "2i", 0.444, 0.727, 0.735], ["H", "2i", 0.458, 0.922, 0.108], ["Cu", "1a", 0, 0, 0], ["C", "2i", 0.1119, 0.0695, 0.2237], ["C", "2i", 0.1167, 0.6875, 0.9257], ["C", "2i", 0.2044, 0.1184, 0.4275], ["C", "2i", 0.2315, 0.5622, 0.9239], ["C", "2i", 0.2746, 0.1475, 0.3294], ["C", "2i", 0.2794, 0.6389, 0.3749], ["C", "2i", 0.3474, 0.1864, 0.5273], ["C", "2i", 0.3597, 0.6822, 0.5747], ["C", "2i", 0.3993, 0.8275, 0.0667], ["C", "2i", 0.4339, 0.7126, 0.4762], ["C", "2i", 0.4394, 0.5677, 0.9988], ["C", "2i", 0.4796, 0.2937, 0.9296], ["C", "2i", 0.4929, 0.2469, 0.3274], ["O", "2i", 0.0852, 0.0203, 0.7725], ["O", "2i", 0.1999, 0.1059, 0.1341]]}}, "values": {"formation_energy_eV_per_atom": -0.089, "energy_above_hull_meV_per_atom": 253, "cohesive_energy_eV_per_atom": 5.43, "band_gap_eV": 1.81, "gap_is_direct": false, "least_direct_gap_eV": 1.86, "density_g_per_cm3": 1.62, "volume_Å3_per_atom": 10.31, "magnetic_order": "ferromagnetic", "kind_of_order_is_decided_in_this_method": false, "net_moment_μB_per_formula_unit": 1.0, "covalent_groups_of_non_metals_per_formula_unit": {"C8H4NO2": 2, "C10H8N2": 1}, "dimensions_of_bonding": 1, "is_polar": false, "nearest_neighbours_Å": {"H–C": 1.08, "N–C": 1.16, "C–O": 1.24, "C–C": 1.38, "Cu–O": 1.93}, "neighbours": {"N1": "1 C at 1.16 Å", "N2": "2 C at 1.34 Å (117° apart) and 1 Cu at 2.03 Å", "H1, H2, H3, H4, H5, H6, H7 and H8": "1 C at 1.08 Å", "Cu": "2 O at 1.93 Å and 2 N at 2.03 Å [CuO₂N₂ square]", "C1": "2 O at 1.24 and 1.29 Å (125° apart) and 1 C at 1.50 Å", "C2 and C9": "1 H at 1.08 Å, 1 N at 1.34 Å and 1 C at 1.38 Å (N–C–C 123°)", "C3, C4, C7, C8, C12 and C13": "1 H at 1.08 Å and 2 C at 1.38 to 1.40 Å (C–C–C 119 to 121°)", "C5, C10 and C11": "3 C at 1.39 to 1.50 Å", "C6": "1 N at 1.16 Å and 1 C at 1.42 Å (N–C–C 179°)", "O1": "1 C at 1.24 Å", "O2": "1 C at 1.29 Å and 1 Cu at 1.93 Å (C–O–Cu 115°)"}, "lowest_mixture_of_other_formulas": [{"formula": "C", "share_of_atoms": 0.49}, {"formula": "NH3·H2O", "space_group": "Pbca", "share_of_atoms": 0.275, "formation_energy_eV_per_atom": -0.675}, {"formula": "NH4CH2O2N", "space_group": "Ibam", "share_of_atoms": 0.216, "formation_energy_eV_per_atom": -0.731, "structure_is_from": "the Materials Project"}, {"formula": "Cu", "share_of_atoms": 0.02}], "energy_above_that_mixture_meV_per_atom": 253}, "measured": ["Measured at an unlisted temperature: a = 5.328 Å, b = 8.974 Å, c = 12.195 Å, α = 99.73°, β = 92.50° and γ = 100.19° (Acta Crystallographica E, 2003; COD 2202105). The relaxed volume is 6.7% smaller. In the measured cell, the relaxed fractional coordinates put the farthest atom 0.63 Å from its measured place. One C atom's nearest N in the measured crystal lies at 1.12 Å, and in the relaxed one those two lie 1.16 Å apart. One C atom's 3 nearest C in the measured crystal lie at a mean of 1.39 Å, and in the relaxed one the same atoms lie at a mean of 1.43 Å. Either the calculation or the measurement may be at fault, since published coordinates are often much less sure than the cell."], "notes_on_the_results": {"notes": ["DFT reaches this structure both by itself and after a learned potential has taken the relaxation's first steps. No distortion of lower symmetry was looked for, except any that an order of spins or orbitals brings, so the crystal may be unstable against one.", "Another state ties with parallel spins, which are shown by convention.", "The lowest orders that were compared lie within 1 meV per magnetic atom of each other, so in this method the crystal would order only below about 10 K, if at all, unless other pairs of spins couple more strongly.", "The crystal's relaxation moved far from the starting structure.", "Its volume ends 7% smaller than in the measured structure from which it began. The calculation leaves out thermal and zero-point expansion.", "The strongest bonds, judged by their lengths, form chains, and the shortest contact between those is H–H at 2.27 Å. Between atoms other than H it is C–O at 3.15 Å.", "The magnetic order is undecided, since the lowest states are too close to rank with confidence.", "The band gap runs from the top of the valence bands at the zone-boundary point k = (0.5, 0, 0) in the majority spin to the bottom of the conduction bands at the zone-boundary point k = (0, 0, 0.5) in the other. The least direct gap within one spin lies at Γ. Here k is in the reciprocal axes of the conventional cell."]}, "run_times": {"relaxation_and_ground_state": ["The learned potential PET-MAD, first guess at the structure, which DFT may not use (51 atoms): 33 s on 4 vCPUs (AMD EPYC).", "r²SCAN+rVV10 single point, 20 runs: from 7 s (51 atoms, 16 k-points, light settings) to 64 s (102 atoms, 48 k-points, spin-polarised, light settings) on 16 vCPUs, summing to 7.9 min.", "r²SCAN+rVV10 relaxation, 9 runs (spin-polarised): from 15 s (51 atoms, 16 k-points, 2 steps) to 1.9 min (102 atoms, 15 k-points, 16 steps) on 16 vCPUs (AMD EPYC), summing to 7.8 min.", "r²SCAN+rVV10 single point with band energies, 2 runs (51 atoms, 96 k-points, spin-polarised): 67 s (bands at 82 k-points) and 67 s (bands at 52 k-points) on 16 vCPUs (AMD EPYC).", "Together these used 4.8 vCPU-hours."]}}